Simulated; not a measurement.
{"formula": "AgHg2AlTe4", "space_group": "I-42m", "property": "point defect", "of": {"defect": "Ni on Al's site"}, "method": {"name": "DD-RSH-CAM supercell at one k-point, with the atoms held where r²SCAN+rVV10 left them after a search in PBEsol, and corrected for its size", "program": "VASP 6.6.1, with our DFT code for the band gap and the permittivities, and pydefect 0.10.1 for the correction", "known_error": "Only four levels of V to Ni in semiconductors were checked, which were 0.5 eV from measured ones on average and up to 1.2."}, "notes": ["Charges from +3 to −3 were calculated, in a supercell of 48 atoms whose images lie 11.9 Å apart. There, at one mean-value k-point, away from Γ, VASP relaxed 33 defect structures with PBEsol, and then, with r²SCAN+rVV10, the best at each charge that the defect held. A relaxation stops, often at its first step in the second functional, once it is predicted to gain under 4 meV more in the first or 8 meV in the second, and that gain is counted. One that runs out of steps may have up to 50 meV left. The size correction (after Kumagai and Oba) uses a static permittivity of 14.5 to 18.3 by axis.", "Where Ni has a partly filled d or f shell, its levels are less sure, since its structures and spins come from semilocal functionals, and a hybrid too can misplace such a shell.", "Only the nearest neighbours are listed, so longer bonds may be left out.", "The remaining notes are on the crystal's structure and ground state.", "The ground state's two gaps alone don't show whether spin–orbit coupling has inverted the bands.", "r²SCAN+rVV10 puts Cu's and Ag's filled d levels too high, so such a compound's gap is typically 0.6 to 1.1 eV too narrow, and can close.", "With spin–orbit coupling a gap in r²SCAN+rVV10 is usually too narrow, unless the bands are inverted, so it needn't be nearer the real one than the gap without."], "caution": "Some of these results are doubtful; see the notes after them.", "values": {"host_band_gap_eV": 1.21, "stable_charges": [0, -1], "transition_levels": [{"charges": "0/-1", "above_valence_band_eV": null, "below_conduction_band_eV": null}]}, "structure": {"cell": {"a": 6.433, "c": 12.531}, "sites": [["Ag", "2a", 0, 0, 0], ["Hg", "4d", 0, 0.5, 0.25], ["Al", "2b", 0, 0, 0.5], ["Te", "8i", 0.2401, 0.2401, 0.3834]], "relaxed_in": "r²SCAN+rVV10", "starting_structure": "a calculated one from the Alexandria database"}, "ground_state": {"method": "r²SCAN+rVV10", "program": "our DFT code", "energy_above_hull_meV_per_atom": 2, "magnetic_order": "none"}, "notes_on_the_results": {"notes": ["VASP then ran DD-RSH-CAM on six of the defect's structures and on the perfect cell, with the atoms held. Those are the states that were stable in r²SCAN or might become so, with any other spin that lay lowest in PBEsol but that neither of the two could hold, and the hybrid hasn't tested any other charge. The valence-band top is the perfect cell's highest level, moved by r²SCAN's step from its k-point to the true top, and the gap of 1.2 eV is DD-RSH-CAM's by our DFT code. These values leave out spin–orbit coupling, which narrows the ground state's gap by 0.21 eV. DD-RSH-CAM's share of exact exchange falls from 100% at short range to 10% at long range, which is the inverse of the crystal's electronic permittivity, and is half way between at 0.4 Å.", "A carrier is widely spread in the hybrid. In so small a cell its exchange with itself and the size correction then make its level too deep, so that isn't settled. In our tests such acceptors came out 0.15 to 0.35 eV deeper than measured.", "As the Fermi level rises through the gap, the defect's charge goes from 0 to −1. (0/−1) isn't settled, and came out 0.13 eV above the valence-band top and 1.08 eV below the conduction-band bottom. No positive state was found to be stable in the gap.", "Counting from the valence-band top, the study from r²SCAN+rVV10's energies, in HSE06's gap of 1.0 eV, has (+1/0) at 0.11 eV; (0/−1) at 0.44 eV. That puts (+1/0) 0.85 eV and (0/−1) 0.53 eV below HSE06's conduction-band bottom.", "At a charge of −1, with two unpaired electrons and 94% of the atoms' spin on one Ni, it has 4 Te at 2.51 Å, where Al had 4 Te at 2.63 Å. At a charge of 0, with three unpaired electrons and 65% of the atoms' spin on one Ni, it has 4 Te at 2.51 Å, where Al had 4 Te at 2.63 Å.", "In DD-RSH-CAM some of the charge is in a band at a charge of +3 and +2, so those are left out.", "At a charge of 0, DD-RSH-CAM leaves a force of 1.3 eV/Å, net of any in the perfect cell, on an atom, so that state might gain up to some tenths of an eV by relaxing. At a charge of 0 a carrier has a wide orbital, which in so small a cell gains up to 0.15 eV too much by exchange with itself, so it may be bound that much less."]}, "run_times": {"this_property": ["Our DFT code, r²SCAN DFPT permittivity and Born charges with their ground state (8 atoms, 147 k-points, further k-points of its own for the field's response): 45 s on 16 vCPUs (AMD EPYC).", "Our DFT code, RPA@r²SCAN dielectric matrix at one q-point with its ground state (8 atoms, 4 k-points, 1,082 empty bands, 150 eV screening cutoff): 28 s on 16 vCPUs (AMD EPYC).", "Our DFT code, DD-RSH-CAM single point (8 atoms, 75 k-points): 78 s on 16 vCPUs (AMD EPYC).", "Our DFT code, DD-RSH-CAM's screened stand-in single point with band energies (8 atoms, 75 k-points, bands at 2 k-points): 1.7 min on 16 vCPUs (AMD EPYC).", "Our DFT code, r²SCAN single point, 2 runs (8 atoms): 5 s (32 k-points) and 15 s (147 k-points) on 4 vCPUs (AMD EPYC).", "Our DFT code, r²SCAN single point with band energies, 3 runs (8 atoms): from 11 s (75 k-points, bands at 4 k-points) to 24 s (5×5×5 k-mesh, bands at 61 k-points) on 4 vCPUs (AMD EPYC), summing to 50 s.", "Our DFT code, HSE06 single point with band energies (8 atoms, 75 k-points, bands at 2 k-points): 68 s on 16 vCPUs (AMD EPYC).", "Our DFT code, HSE06 single point (8 atoms, 75 k-points): 53 s on 16 vCPUs (AMD EPYC).", "Our DFT code, r²SCAN DFPT Γ-point phonons, permittivity and Born charges with their ground state (8 atoms, 147 k-points, further k-points of its own for the field's response): 84 s on 16 vCPUs (AMD EPYC).", "pydefect, finite-size charge corrections, 41 runs: 2 to 3 s each on 4 vCPUs, summing to 97 s.", "Its runs, timed or not, include those on the perfect crystal, and the semilocal search for the defect's structures."]}}